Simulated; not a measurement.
{"formula": "YAgTeS", "space_group": "R-3m", "property": "effective masses", "method": {"name": "r²SCAN+rVV10 without spin–orbit coupling or phonons, as the bare bands' conductivity masses, averaged over each edge's carriers at 300 K", "program": "The DFT code and BoltzTraP2 26.3.1", "known_error": "In our tests against HSE06 with spin–orbit coupling, r²SCAN's mean masses were 8% off for the electrons of 12 semiconductors and 13% off for the holes of nine, which were mostly too light."}, "notes": ["A carrier's mass is the harmonic mean over directions.", "The distance to the next band is the least at one k-point, among the states within 0.1 eV of the edge.", "Spin–orbit coupling on its heavy atoms can change the masses markedly.", "Coordinates of k are in the reciprocal axes of the conventional cell.", "The remaining notes are on the crystal's structure and ground state.", "r²SCAN+rVV10 puts Cu's and Ag's filled d levels too high, so such a compound's gap is typically 0.6 to 1.1 eV too narrow, and can close.", "With spin–orbit coupling a gap in r²SCAN+rVV10 is usually too narrow, so it needn't be nearer the real one than the gap without."], "structure": {"cell": {"a": 4.49, "c": 34.896}, "sites": [["Ag", "6c", 0, 0, 0.1886], ["Y", "6c", 0, 0, 0.3836], ["Te", "6c", 0, 0, 0.1076], ["S", "6c", 0, 0, 0.3039]], "relaxed_in": "r²SCAN+rVV10", "starting_structure": "a calculated one from the Alexandria database"}, "values": {"electron_mass_mₑ": 0.75, "electron_masses_by_direction_mₑ": {"in the ab plane": 0.73, "along c": 0.79}, "electron_density_of_states_mass_mₑ": 2.2, "effective_density_of_conduction_states_at_300_K_per_cm3": 8.2e+19, "conduction_bottom_at": "near k = (0.28, 0.28, 0)", "distance_to_the_next_conduction_band_eV": 0.51, "hole_mass_mₑ": 1.0, "hole_masses_by_direction_mₑ": {"in the ab plane": 0.73, "along c": 4.4}, "hole_density_of_states_mass_mₑ": 2.7, "effective_density_of_valence_states_at_300_K_per_cm3": 1.1e+20, "valence_top_at": "near k = (0, 0.03, 0.68)", "distance_to_the_next_valence_band_eV": 0.0}, "ground_state": {"method": "r²SCAN+rVV10", "program": "dft", "energy_above_hull_meV_per_atom": 28, "magnetic_order": "none"}, "run_times": {"this_property": ["r²SCAN+rVV10 single point with band energies, 2 runs (8 atoms, 50 k-points): 7 s (bands at 1 k-point) and 11 s (bands at 42 k-points) on 4 vCPUs (AMD EPYC).", "r²SCAN+rVV10 single point with band energies, 5 runs (8 atoms, 50 k-points): from 9 s (bands at 240 k-points) to 14 s (bands at 320 k-points) on 16 vCPUs (AMD EPYC), summing to 54 s.", "BoltzTraP2, band interpolation and Boltzmann transport (8 atoms, 6 bands, 586 irreducible k-points): 32 s on 4 vCPUs (AMD EPYC).", "Together these used 18 vCPU-minutes."]}}